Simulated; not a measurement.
{"formula": "V6O5F19", "space_group": "Cm", "property": "dielectric response", "method": {"name": "r²SCAN+U+rVV10 (U = 1 eV on V) finite displacements for the vibrations and the Born charges, by forces and Berry phases, and HSE06 perturbation theory for the electronic permittivity, at 0 K, in its magnetic order and averaged over that order's domains", "program": "dft", "known_error": "In our tests of this method on magnetic insulators in which HSE06 gave a value, most of them with a U, the electronic permittivity was typically 5% from the measured one (12 crystals, whose mean errors reached 10%), and the static one typically 7% (15, many measured at room temperature, whose mean errors reached 21%), but no tested crystal was made of layers or chains."}, "notes": ["Perturbation theory here doesn't take r²SCAN with spin, so the electronic permittivity is HSE06's, on the same structure.", "The indices and the reflectance, at normal incidence, hold well below the gap and above the vibrations, and the polarisability is by Clausius and Mossotti's relation. A single permittivity is a mean over directions, and the single index and the reflectance follow from the mean electronic permittivity. The principal indices are listed lowest first, and the birefringence is their spread.", "Tensors have x along a and y in the plane of a and b, and a Born tensor is that of the atom at its site's listed position, with a row for each direction of the field. An element's sites are numbered in the structure's order.", "The listed frequencies are harmonic, at Γ and transverse, with each degenerate set given once. Stability away from Γ wasn't calculated.", "The static permittivity is for a cell that keeps its shape, so it leaves out any part from a piezoelectric strain.", "The remaining notes are on the crystal's structure and ground state.", "In our tests on five chlorides and bromides, the gap in r²SCAN with a U was up to 1.5 eV too narrow. We have tested no fluoride, whose gap may be several eV too narrow.", "r²SCAN+U+rVV10 can choose the wrong magnetic order, or give one to a crystal that really has none.", "A U can give moments to a compound with one d electron that really has none, as it does the metal SrVO₃, and VO₂, whose ions really pair."], "values": {"static_permittivity": 15.3, "electronic_permittivity": 2.96, "ionic_permittivity": 12.3, "refractive_index": 1.72, "principal_refractive_indices": [1.677, 1.728, 1.752], "birefringence": 0.075, "reflectance_below_the_gap": 0.07, "electronic_polarisability_Å3_per_formula_unit": 33.6, "static_permittivity_tensor": [[20.8, 0, 14.3], [0, 4.24, 0], [14.3, 0, 20.7]], "electronic_permittivity_tensor": [[3.04, 0, -0.04], [0, 2.81, 0], [-0.04, 0, 3.02]], "born_charges_e": [{"site": "V1", "mean": 4.71, "tensor": [[4.7, 0, 0.15], [0, 4.75, 0], [0.12, 0, 4.69]]}, {"site": "V2", "mean": 4.68, "tensor": [[4.85, 0, 0.41], [0, 4.35, 0], [0.39, 0, 4.85]]}, {"site": "V3", "mean": 4.71, "tensor": [[5.2, -0.04, -0.05], [0, 4.3, -0.01], [-0.36, -0.02, 4.63]]}, {"site": "V4", "mean": 4.69, "tensor": [[5.15, 0.01, 0.28], [0.01, 4.28, 0], [0.61, 0, 4.64]]}, {"site": "O1", "mean": -1.24, "tensor": [[-1.69, 0, 1.12], [0, -0.38, 0], [1.1, 0, -1.65]]}, {"site": "O2", "mean": -1.56, "tensor": [[-1.91, 0.01, -1.5], [0.01, -0.42, 0.01], [-1.6, 0, -2.35]]}, {"site": "O3", "mean": -1.5, "tensor": [[-1.89, -0.01, 1.39], [-0.01, -0.42, 0.01], [1.5, 0.01, -2.19]]}, {"site": "F1", "mean": -1.41, "tensor": [[-1.5, 0, -1.25], [0, -0.48, 0], [-1.52, 0, -2.24]]}, {"site": "F2", "mean": -1.4, "tensor": [[-2.22, 0, -1.53], [0, -0.47, 0], [-1.23, 0, -1.52]]}, {"site": "F3", "mean": -1.33, "tensor": [[-1.78, 0, 1.18], [0, -0.49, 0], [1.21, 0, -1.72]]}, {"site": "F4", "mean": -0.99, "tensor": [[-0.57, 0.28, -0.03], [0.16, -1.71, -0.36], [-0.11, -0.42, -0.67]]}, {"site": "F5", "mean": -0.98, "tensor": [[-0.57, -0.31, -0.02], [-0.16, -1.7, 0.36], [-0.11, 0.4, -0.66]]}, {"site": "F6", "mean": -1.04, "tensor": [[-0.6, -0.03, 0], [-0.1, -1.91, 0.17], [0.01, 0.13, -0.61]]}, {"site": "F7", "mean": -0.97, "tensor": [[-0.56, -0.2, 0.02], [-0.1, -1.71, -0.34], [0.1, -0.4, -0.65]]}, {"site": "F8", "mean": -0.97, "tensor": [[-0.57, 0.32, -0.03], [0.22, -1.75, -0.28], [-0.04, -0.4, -0.6]]}, {"site": "F9", "mean": -0.98, "tensor": [[-0.56, 0.24, 0.01], [0.11, -1.73, 0.36], [0.1, 0.45, -0.67]]}, {"site": "F10", "mean": -1.24, "tensor": [[-2.18, 0.01, -1.18], [0, -0.44, 0.01], [-0.97, 0.01, -1.1]]}, {"site": "F11", "mean": -1.17, "tensor": [[-2.11, -0.01, 1.08], [0, -0.43, 0], [0.84, 0, -0.97]]}], "infrared_active_frequencies_cm-1": [41, 54, 62, 64, 67, 68, 69, 71, 72, 73, 86, 90, 96, 98, 108, 109, 171, 174, 175, 178, 181, 182, 190, 192, 195, 202, 207, 211, 215, 218, 223, 227, 230, 230, 234, 237, 242, 250, 251, 257, 262, 266, 269, 270, 299, 301, 308, 313, 318, 320, 321, 324, 329, 334, 362, 364, 369, 378, 380, 393, 396, 400, 461, 533, 617, 619, 619, 646, 654, 679, 680, 685, 685, 686, 694, 728, 760, 761, 767, 834, 843, 988, 991, 1011, 1038, 1040], "permittivity_that_each_adds": [7.16, 0.03, 0.0, 0.18, 0.0, 0.0, 0.0, 0.0, 0.0, 0.0, 0.1, 0.0, 0.03, 0.0, 0.0, 1.96, 0.04, 0.0, 0.04, 0.0, 0.05, 0.0, 0.0, 0.07, 0.02, 0.04, 0.0, 0.0, 0.04, 0.0, 0.01, 0.06, 0.2, 0.0, 0.05, 0.0, 0.04, 0.0, 0.01, 0.0, 0.01, 0.0, 0.13, 0.0, 0.04, 0.1, 0.02, 0.02, 0.2, 0.0, 0.06, 0.0, 0.0, 0.06, 0.05, 0.0, 0.0, 0.0, 0.01, 0.0, 0.0, 0.02, 0.23, 0.0, 0.13, 0.34, 0.0, 0.16, 0.0, 0.0, 0.0, 0.0, 0.01, 0.01, 0.0, 0.36, 0.0, 0.0, 0.0, 0.0, 0.0, 0.1, 0.0, 0.03, 0.0, 0.06], "other_optical_frequencies_cm-1": [243], "highest_polar_longitudinal_frequency_cm-1": 1086}, "structure": {"cell": {"a": 5.469, "b": 23.8, "c": 5.479, "beta": 91.06}, "sites": [["V", "2a", 0, 0, 0], ["V", "2a", 0.4745, 0, 0.5254], ["V", "4b", 0.0445, 0.1667, 0.544], ["V", "4b", 0.4935, 0.1667, 0.0471], ["O", "2a", 0.269, 0, 0.7275], ["O", "4b", 0.2508, 0.1664, 0.7552], ["O", "4b", 0.2924, 0.1665, 0.2548], ["F", "2a", 0.2608, 0, 0.2423], ["F", "2a", 0.751, 0, 0.7349], ["F", "2a", 0.7695, 0, 0.2287], ["F", "4b", 0.0175, 0.2631, 0.962], ["F", "4b", 0.0215, 0.4035, 0.964], ["F", "4b", 0.0228, 0.072, 0.9634], ["F", "4b", 0.0236, 0.0964, 0.4597], ["F", "4b", 0.0238, 0.4292, 0.4678], ["F", "4b", 0.028, 0.2371, 0.4603], ["F", "4b", 0.2729, 0.3328, 0.2145], ["F", "4b", 0.2729, 0.333, 0.7098]], "relaxed_in": "r²SCAN+U+rVV10 (U = 1 eV on V)", "starting_structure": "a calculated one from the Materials Project"}, "ground_state": {"method": "r²SCAN+U+rVV10", "program": "dft", "energy_above_hull_meV_per_atom": 15, "magnetic_order": "antiferromagnetic"}, "notes_on_the_results": {"notes": ["Light that passes straight through the layers has indices of 1.728 and 1.752, which differ by 0.024.", "For a field straight across the layers the static permittivity is 4.24. Of the 12.3 that the ions add to the mean permittivity, 7.16 comes from the vibration at 41 cm⁻¹ (kinetic energy 68% V and 24% F) and 1.96 from that at 109 cm⁻¹ (88% F). The polar vibrations' mean frequency, weighted by what each adds and taken over inverse squares, is 52 cm⁻¹.", "The lowest optical vibration's kinetic energy is 68% V and 24% F, and the highest one's 78% O and 19% V.", "For comparison, the crystal was relaxed again and calculated wholly in PBEsol, with a U of 2.4 eV on V, without dispersion forces. Its volume there is 22.9% larger, and its space group is P1. Its gap on the k-mesh is then 1.81 eV. That gives a mean electronic permittivity of 2.78 and no firm static one, with the lowest vibration at 16 cm⁻¹. That relaxation, and any run in PBEsol with phonons or Berry phases, count in this record's times, but not in its values.", "The remaining notes are on the crystal's structure and ground state.", "The crystal's relaxation began in space group P1 with 30 atoms in the primitive cell, and ended within 0.03 Å of the higher symmetry of space group Cm."]}, "run_times": {"this_property": ["r²SCAN+U+rVV10 finite-difference Γ-point phonons with their ground state (60 atoms, 24 k-points, spin-polarised): 4.8 h on 16 vCPUs (Intel Xeon).", "r²SCAN+U+rVV10 single point with Berry-phase polarisation, 181 runs (60 atoms, 48 k-points, spin-polarised): 79 s to 9.1 min each on 16 vCPUs, summing to 10 h.", "HSE06 single point (60 atoms, 8 k-points, spin-polarised): 34 min on 16 vCPUs (Intel Xeon).", "HSE06 DFPT permittivity and Born charges with their ground state (60 atoms, 8 k-points, further k-points of its own for the field's response, spin-polarised): 65 min on 32 vCPUs (Intel Xeon).", "PBEsol+U single point, 2 runs (60 atoms, 18 k-points, spin-polarised): 31 s to 1.9 min each on 16 vCPUs (Intel Xeon).", "PBEsol+U search for the lowest filling of the orbitals (60 atoms, 4 k-points, spin-polarised, light settings): 2.8 min on 4 vCPUs (Intel Xeon).", "PBEsol+U relaxation, 3 runs (60 atoms, spin-polarised): from 67 s (12 k-points, 2 steps) to 8.2 min (18 k-points, 21 steps) on 16 vCPUs (Intel Xeon), summing to 11 min.", "PBEsol+U single point with band energies, 2 runs (60 atoms, 50 k-points, spin-polarised): 2.9 min (bands at 60 k-points) and 4.5 min (bands at 45 k-points) on 16 vCPUs (Intel Xeon).", "PBEsol+U DFPT Γ-point phonons, permittivity and Born charges with their ground state (60 atoms, 24 k-points, further k-points of its own for the field's response, spin-polarised): 2.8 h on 16 vCPUs (Intel Xeon).", "Together these used 331 vCPU-hours."]}}